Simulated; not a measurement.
{"title": "A matched pair for the selective deposition of HfO₂: HfCl₄, with no inhibitor, on Pt(111) and on SiO₂", "precursor": "HfCl₄ [hafnium tetrachloride]", "series": ["Selective deposition: HfCl₄ [hafnium tetrachloride], with no inhibitor, on two surfaces. The first is each member in turn, and the second is amorphous SiO₂ with 4.1 OH per nm²", "Selective deposition: each precursor, with no inhibitor, on two surfaces. The first is bare Pt(111), and the second is amorphous SiO₂ with 4.1 OH per nm²"], "method": "Plane-wave PAW DFT, on periodic slabs. Learned potentials quenched any glass and proposed the poses and paths, and r²SCAN+rVV10 refined the lowest, so it gives the structures, bond lengths and charges. The other functionals' energies are single points on those structures, with hybrids only where the slab has a gap. A lower pose or path may exist, and only a few sorts of first reaction were searched.", "known_errors": "Such calculations failed our test of whether they predict a measured selectivity. A kinetic rule, which we fixed beforehand, turned their energies into a call of growth on one surface, on the other, or with no selectivity. It was right for 22 of 50 published cases (44%), where always saying “no selectivity” is right for 25. Of the 25 selective cases it got 6 and had 3 backwards, and it called 9 of the other 25 selective. Where all the functionals agreed it was right for 19 of 38. On 24 further cases it got 11, as does that same guess. This tests the slabs, the energies and that rule together, and says nothing of any one energy's accuracy. The simpler comparisons of rates that are given here weren't tested themselves, and neither they nor the methods' agreement should be read as a forecast of whether or where a film grows. Each surface is one small, ideal patch, which is taken to stay as it is. A rate is that of the most reactive site that was found, however scarce, so a face with few such sites can seem as reactive as one with many. Steps, grain boundaries, dirt, later reactions, the precursor's decomposition in the gas and the growth of nuclei are left out, so a ratio of first steps' rates isn't a film's selectivity. This method's transition states missed our check against measurements: r²SCAN+rVV10 put 18 of 19, mostly of small molecules on silicon and metals, lower against the gas than experiments do, and was off by 0.38 eV on average (76% of their mean size, or 3.7 decades in a rate at 250 °C), and rev-vdW-DF2 by 0.30 eV (59%). A second check judged r²SCAN+rVV10's mean errors by pass marks that we fixed beforehand. Its measurements are mostly of small molecules, and its desorptions mostly of weakly bound ones, near 200 K. The 55 free-energy barriers to desorption from metals were 22% off, mostly too high, which passes, but is no better than guessing one value for all (rev-vdW-DF2 was 30% off, mostly too low, and misses). Without Au and Ag r²SCAN+rVV10's error is 32%, which would miss. The 31 on bare oxides and graphite were 18% off, which passes (rev-vdW-DF2 was 29% off, and misses). The 20 prefactors of desorption were 1.5 decades off, mostly too high, which only just passes, but is no better than guessing one value for all. The 16 free-energy barriers to a first reaction on metals were 26% off, mostly too low, which misses (rev-vdW-DF2 was 26% off, mostly too low, and misses). The 14 free-energy barriers to a layer's decomposition on metals were 51% off, mostly too high, which misses, and is no better than guessing one value for all (rev-vdW-DF2 was 50% off, and misses). The worst was four times too high, in a perfect layer that left its fragments no free site, and 3 more layers gave no value. The 10 chances that a precursor reacts at a collision were 4.2 decades off, too high in 8, which misses, and is no better than guessing one value for all (rev-vdW-DF2 was 4.0 decades off, too high in 8, and misses). About half of those references are our estimates from the dose that saturates a face, whereas the calculation is for its best site. The 12 chances that H₂ or CH₄ reacts at a collision with a metal were 1.6 decades off, too high in 12, which passes (rev-vdW-DF2 was 1.0 decades off, too high in 10, and passes). The 43 full layers' densities were 27% off, which misses. On metals the outcome was right for 42 of 43 molecules that react on heating, and 18 of 27 that leave whole, which misses. Another 5 of its slowest cases hadn't ended. No rate was checked for a precursor of Mo, Ru or Hf, on a native oxide, or for any precursor on a layer. The SiO₂ slab isn't in its lowest form. The values here count from the slab as it was prepared, unless they say otherwise.", "definitions": "Energies are electronic ones, in eV, with no zero-point term. A binding energy, a top and a reaction energy count from the surface and the molecule apart, and are negative where they lie lower. A reaction's top is its highest saddle, or what stands in for one, and its products may lie higher still. Its barrier is that top above the whole molecule's bound state, as it's given. No barrier was searched between that state and the gas or a path's start, so the desorption barrier is taken as the binding's size. A reaction's values are those of the site where its path was followed, and its product may lie lower at another. A table of the fastest reaction's rates takes each method's own fastest at each temperature. A star marks what is bound to the surface, and ·H a molecule or ligand that has taken up a hydrogen.", "rates": {"about": "Rates are by transition-state theory, from each named method's energies on r²SCAN+rVV10's structures, with a value for each temperature. The spread is the range of the methods' logarithms. rev-vdW-DF2 and optB88-vdW are close kin, so their agreement shows little. Gases are ideal, with their translation, rigid rotation, symmetry number and spin. Calculated vibrations are r²SCAN+rVV10's harmonic ones, of the whole molecule and of the surface's light atoms that it engages. A small imaginary one counts as real, and any under 50 cm⁻¹ is raised to that. Every site is taken to cover 0.2 nm², to match the calculated one, to ignore its neighbours and to trap each molecule that strikes it while it's empty. Desorption follows from that by detailed balance. “At once” marks a constant over kT/h, about 10¹³ s⁻¹, where this theory fails and no spread is given. A reaction's rate is how fast an unreacted site is converted for good, if that were its only reaction. A product can fall back until its by-product leaves, or until a further step uses it up, which is assumed to take a second. Only the time that a site spends unreacted is counted, so a rate can exceed that step's. The rate includes the wait for a molecule, so it can't exceed the collisions, and methods that all reach that limit may still differ on the barrier. Tunnelling, other conformers and a weakly bound molecule's free gliding are left out, so the spread isn't the whole error. These are single steps on an ideal face, and not rates of growth.", "celsius": [150, 250, 350], "pressures_Pa": {"precursor": 10}}, "surfaces": {"Pt(111)": {"is": "bare Pt(111)", "work_function_eV": {"r²SCAN+rVV10": 5.82}}, "SiO₂": {"is": "amorphous SiO₂ with 4.1 OH per nm²", "note": "This is one patch of 1.5 nm² of one glass, whose sites differ from each other and from other patches'. It has strained small rings, and hollows about 5 Å deep.", "slab's_band_edges_from_the_vacuum_eV": {"r²SCAN+rVV10": {"highest_filled": -8.15, "lowest_empty": -1.93}, "HSE06-D3(BJ)": {"highest_filled": -9.09, "lowest_empty": -1.75}}}}, "precursor_on_the_clean_surfaces": {"Pt(111)": {"cell": "1.07 nm², 64 atoms before the gas, 3×3 k-points and 570 eV", "doubts": ["Some of these results are doubtful; see the notes after them."], "whole_molecule": {"held_by": "4 bonds between its Hf and the face's Pt and 3 bonds between its Cl and the face's Pt", "shortest_distances_Å": {"its Hf to the face's Pt": 2.53, "its Cl to the face's Pt": 2.42}, "its_most_stretched_bond": "Hf–Cl, by 9%", "bader_charge_of_the_bound_molecule_e": 0.16, "binding_energy_eV": {"r²SCAN+rVV10": -2.01, "rev-vdW-DF2": -1.49, "optB88-vdW": -1.52, "spread": "0.52 eV (26%)"}, "vibrations": "calculated", "desorption": {"log10_prefactor_per_second_at_250_C": 17.1, "log10_rate_constant_per_second": {"r²SCAN+rVV10": [-5.6, -1.2, 1.7], "rev-vdW-DF2": [0.6, 3.7, 5.9], "optB88-vdW": [0.3, 3.5, 5.7], "spread": [6.2, 4.9, 4.2]}}}, "fastest_reaction_by_r²SCAN+rVV10_at_250_C": {"equation": "HfCl₄ → HfCl₃* + Cl*", "doubts": ["Some of these results are doubtful; see the notes after them."], "sort": "scission of its Hf–Cl bond", "lengths_at_its_top_Å": {"Hf–Cl, parting": 3.19}, "bader_charge_of_the_gas's_atoms_at_its_end_e": 0.2, "barrier_eV": {"r²SCAN+rVV10": 0.32, "rev-vdW-DF2": 0.29, "optB88-vdW": 0.29, "spread": "0.03 eV (9%)"}, "top_eV": {"r²SCAN+rVV10": -1.68, "rev-vdW-DF2": -1.2, "optB88-vdW": -1.23, "spread": "0.48 eV (29%)"}, "reaction_energy_eV": {"r²SCAN+rVV10": -1.99, "rev-vdW-DF2": -1.45, "optB88-vdW": -1.47, "spread": "0.54 eV (27%)"}, "vibrations": "calculated", "log10_prefactor_per_second_at_250_C": 13.0, "notes_on_the_results": {"doubts": ["By r²SCAN+rVV10 at 250 °C its product mostly falls back, so its rate rests on the assumed further step, and would be higher if that is quicker, as when its parts move apart on the metal or one of them desorbs."]}}, "log10_rate_of_the_fastest_reaction_per_site_per_second": {"r²SCAN+rVV10": [0.8, 0.8, 0.8], "rev-vdW-DF2": [0.4, 0.4, -1.2], "optB88-vdW": [0.3, 0.4, -1.1], "spread": [0.5, 0.4, 2.0]}, "notes_on_the_results": {"doubts": ["The program warned of the electronic state or energy of the bound molecule (unconfirmed nonmagnetic state)."]}}, "SiO₂": {"cell": "1.45 nm², 101 atoms before the gas, 1×1 k-points and 540 eV", "whole_molecule": {"held_by": "2 bonds between its Hf and the face's O and 2 hydrogen bonds between its Cl and the face's H", "shortest_distances_Å": {"its Hf to the face's O": 2.32, "its Cl to the face's H": 2.36}, "its_most_stretched_bond": "Hf–Cl, by 6%", "bader_charge_of_the_bound_molecule_e": -0.04, "binding_energy_eV": {"r²SCAN+rVV10": -1.32, "rev-vdW-DF2": -1.03, "optB88-vdW": -1.28, "HSE06-D3(BJ)": -1.36, "ωB97M-V": -1.44, "spread": "0.41 eV (31%)"}, "vibrations": "calculated", "desorption": {"log10_prefactor_per_second_at_250_C": 17.4, "log10_rate_constant_per_second": {"r²SCAN+rVV10": [3.0, 5.7, 7.6], "rev-vdW-DF2": [6.4, 8.5, 9.9], "optB88-vdW": [3.5, 6.2, 8.0], "HSE06-D3(BJ)": [2.5, 5.4, 7.3], "ωB97M-V": [1.6, 4.6, 6.7], "spread": [4.8, 3.9, 3.2]}}}, "fastest_reaction_by_r²SCAN+rVV10_at_250_C": {"equation": "O–H* + HfCl₄ → O–HfCl₃* + HCl", "sort": "exchange of its Cl with the face's O–H", "lengths_at_its_top_Å": {"O–H, parting": 1.39, "H–Cl, forming": 1.43, "Hf–O, forming": 2.1}, "barrier_eV": {"r²SCAN+rVV10": 0.59, "rev-vdW-DF2": 0.57, "optB88-vdW": 0.59, "HSE06-D3(BJ)": 0.63, "ωB97M-V": 0.72, "spread": "0.15 eV (25%)"}, "top_eV": {"r²SCAN+rVV10": -0.73, "rev-vdW-DF2": -0.47, "optB88-vdW": -0.69, "HSE06-D3(BJ)": -0.73, "ωB97M-V": -0.72, "spread": "0.26 eV (36%)"}, "reaction_energy_with_the_by_product_in_the_gas_eV": {"r²SCAN+rVV10": -0.56, "rev-vdW-DF2": -0.43, "optB88-vdW": -0.59, "HSE06-D3(BJ)": -0.66, "ωB97M-V": -0.67, "spread": "0.24 eV (43%)"}, "desorption_barrier_of_the_by_product_eV": {"r²SCAN+rVV10": 0.5, "rev-vdW-DF2": 0.4, "optB88-vdW": 0.49, "HSE06-D3(BJ)": 0.43, "ωB97M-V": 0.49, "spread": "0.10 eV (20%)"}, "vibrations": "calculated", "log10_prefactor_per_second_at_250_C": 12.5}, "log10_rate_of_the_fastest_reaction_per_site_per_second": {"r²SCAN+rVV10": [4.2, 4.1, 4.0], "rev-vdW-DF2": [4.1, 3.7, 3.1], "optB88-vdW": [4.2, 4.1, 4.0], "HSE06-D3(BJ)": [4.2, 4.1, 4.0], "ωB97M-V": [4.1, 4.1, 4.0], "spread": [0.1, 0.4, 0.9]}}}, "comparison": {"about": "These are calculated steps on ideal slabs, and no forecast of whether or where a film grows, even where the methods agree. A rule that we built on such steps called 22 of 50 published cases of selective deposition rightly (44%), where always saying “no selectivity” gets 25. What follows comes from the same states as the rates above. The precursor's uptake is how often an empty site gains it for at least a second. Where the bound molecule stays that long, every collision is assumed to count, less any that a calculated saddle before that state turns back. Otherwise it's the collisions times the chance of its likeliest reaction that leaves its central atom there. It has a range where a product can fall back or carry that atom off, or where the whole molecule, if it ignored its neighbours, would fill most sites but leaves within a second, as the further step that uses that state up takes a second or no time. Where r²SCAN+rVV10 has a by-product leave within that second, its calculated exit is the further step, and gives no range.", "log10_of_the_precursor's_uptake_on_Pt(111)_over_that_on_SiO₂": {"r²SCAN+rVV10": [0.0, 0.0, -0.9], "rev-vdW-DF2": [-0.3, "-2.8 to 0.4", "-4.3 to 1.0"], "optB88-vdW": [-0.3, "-3.1 to 0.0", "-5.1 to 0.1"], "spread": [0.3, 3.1, 4.2]}, "at_250_C": "By r²SCAN+rVV10, on Pt(111) the precursor binds by 2.0 eV and stays, and is assumed to be taken up at every collision, which is an upper limit, as any barrier on its way in is left out. On SiO₂ the precursor is taken up by reacting (O–H* + HfCl₄ → O–HfCl₃* + HCl), at about 10^4 s⁻¹. Its calculated uptake is within tenfold on the two by r²SCAN+rVV10, but left undecided between the two by rev-vdW-DF2 and optB88-vdW. It's over 1 s⁻¹ on both by all 3 methods."}, "run_times": {"about": "Measured hours of all the calculations that this pair draws on, most of which other records share. A card is a GPU.", "programs": ["dft", "dft", "PET-MAD-S 1.6.0", "simple-dftd3 1.7"], "r²SCAN+rVV10": {"core_hours": 124.42}, "rev-vdW-DF2": {"core_hours": 23.97}, "optB88-vdW": {"core_hours": 12.86}, "HSE06-D3(BJ)": {"core_hours": 0.09, "card_hours": 0.02}, "ωB97M-V": {"core_hours": 0.2, "card_hours": 0.05}, "searches, and other runs": {"core_hours": 59.68, "card_hours": 0.03}}}